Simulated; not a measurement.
{"material": "amorphous SiO₂/largely crystalline HfO₂ with an oxide layer of 75% Ba and 25% Yb", "family": "dipole layers between amorphous silica and largely crystalline hafnia", "design": {"dopant": "Yb", "codopant": "Ba", "share": 75}, "added_cations_1e14_per_cm2": {"Ba": 5.44, "Yb": 1.81}, "method": "Learned potentials made this structure. NEP89 quenched the two films, and PET-MAD relaxed them, and then, with every mass set to 25 u, melted the middle of the stack at 5000 K, held it at 3200 K for 4.5 ps, cooled it to 1400 K in 9 ps and then to 100 K, and relaxed it. r²SCAN in VASP at 420 eV (PAW, Γ point, dipole correction) then relaxed it for up to 12 steps, towards 0.12 eV/Å. Atoms tagged 0 stayed where the potentials put them, and those tagged 2 moved as one body. A threshold shift is the vacuum step of a blank, which is the same stack with a layer of HfO₂, less this stack's. The learned potential is poor for open 4f shells, so it melted Lu in place of Yb, and only the DFT relaxation tells the two apart. There Yb is trivalent, with its 4f electrons held in the core, so their levels are left out of the gap. Our DFT code has no PAW file of Eu, Gd or Yb with 4f in the core, so VASP calculated these cells. The undoped ones are our DFT code's.", "check_against_measurements": "This method missed its check: for six elements, differences between mean shifts were 0.32 V off, where 0.25 was allowed and predicting no change gives 0.44. That supports a large change's direction, and not its size. The other quantities are unchecked. No measured shift was compared for Ba. No measured shift was compared for Yb.", "limits": "There is no silicon channel, gate metal or fixed charge, and the layer was put at the interface by hand. The potentials have no explicit long-range electrostatics. PET-MAD's energies favour large dipoles more than r²SCAN's do, so it probably exaggerates differences between layers. The slab's free faces can set its gap. The melt's height is fixed by an assumed volume for each oxide, which the added thickness mostly repeats.", "note": "This is one small glass. Its step scatters from glass to glass by 0.6 to 1.2 V, depending on the layer, so only the mean of many is a prediction. A state's shares are of its weight inside VASP's PAW spheres, and another division would give other shares.", "zero_of_the_shifts": "The blank only adds HfO₂ to HfO₂, which should shift nothing, yet its vacuum step lies 0.26 ± 0.05 V from that of the stack with no layer, for an unknown cause. So the zero of these shifts is unsure by about that much, and those from the blank were mostly more negative than the measured ones.", "threshold_shift_of_all_cells_V": {"mean": -1.179, "standard_error": 0.086, "cells": 127, "mean_from_the_stack_with_no_layer": -0.911}, "r2SCAN": {"vacuum_step_hafnia_less_silica_eV": 0.022, "slab_gap_eV": 4.023, "highest_filled_state_shares": {"Si": 0.0, "O": 0.93, "Hf": 0.03, "Yb": 0.03, "Ba": 0.02}, "lowest_empty_state_shares": {"Si": 0.31, "O": 0.55, "Hf": 0.04, "Yb": 0.07, "Ba": 0.03}, "threshold_shift_V": -1.939, "largest_force_left_eV_per_angstrom": 0.167, "dopants": {"Ba": {"effective_coordination_number": 5.73, "oxygen_bond_angstrom": 2.691, "share_of_its_oxygens_on_Si": 0.38, "share_of_its_oxygens_on_Hf": 0.65}, "Yb": {"effective_coordination_number": 4.71, "oxygen_bond_angstrom": 2.159, "share_of_its_oxygens_on_Si": 0.5, "share_of_its_oxygens_on_Hf": 0.5}}, "Si_O_Si_bridges": 43, "oxygens_on_one_Si": 9, "O_O_bonds": 0}, "structure_from_the_learned_potentials": {"cell_angstrom": [10.5, 10.5, 29.0], "elements": "Si Si O O Si O Si O O O O O Si O O O Si O O O O Si O O Si O O O O O Si O O O O O O Si O O Si O O O Si O O O O O O Si O Si O O O Si O Si Si O Si Si Si Si Si O Si O Si O O O O Hf O Hf O O Hf O O Hf Hf Hf O Hf Hf O Hf O O O O O O O O Hf Hf O O O Hf Hf O Hf O O O O O Hf O O Hf Hf O O O Hf O O O O O Hf O O O Hf Hf O O O O Hf Hf Hf O O O O Yb O Ba O Ba O O O Ba Ba O O Ba Ba Yb O O", "tags": "11101100101010010100111100111001100011101110011100100000011110100000011022212222111112112111122221212221221222112112221111211121112221221121212111111111111111111", "positions_angstrom": [[9.913, 8.42, 10.988], [2.047, 6.907, 11.799], [9.342, 7.404, 9.862], [8.092, 8.083, 7.495], [0.19, 2.756, 8.846], [5.207, 8.401, 12.07], [3.524, 4.917, 7.52], [3.116, 3.634, 6.576], [5.448, 10.281, 10.047], [4.098, 6.416, 5.029], [2.126, 2.775, 11.913], [0.769, 2.7, 5.6], [3.426, 1.864, 11.627], [2.774, 8.664, 5.999], [2.64, 6.227, 7.162], [7.69, 1.439, 9.339], [5.498, 5.743, 5.661], [2.419, 7.235, 13.309], [1.29, 6.825, 5.073], [4.812, 10.078, 5.593], [3.062, 0.986, 10.268], [4.932, 7.04, 11.294], [9.231, 8.225, 12.453], [3.373, 6.901, 10.833], [6.309, 0.128, 5.787], [5.06, 5.32, 7.167], [5.238, 5.775, 12.349], [7.339, 6.82, 13.525], [3.612, 4.368, 9.054], [6.863, 2.955, 7.23], [2.055, 2.389, 6.556], [4.995, 2.002, 8.797], [4.158, 0.898, 12.684], [10.346, 6.828, 7.414], [1.585, 2.335, 8.114], [8.13, 5.674, 8.508], [1.388, 5.389, 11.824], [8.799, 0.837, 10.388], [4.554, 2.982, 11.166], [6.619, 6.899, 5.605], [0.932, 3.838, 11.465], [10.097, 1.683, 9.889], [7.663, 5.355, 11.339], [3.594, 10.123, 8.028], [2.75, 7.057, 5.768], [6.256, 4.134, 9.535], [5.936, 6.72, 9.995], [7.988, 0.884, 11.767], [6.418, 1.572, 5.028], [9.166, 7.465, 5.173], [0.638, 3.955, 9.846], [3.431, 10.082, 6.421], [10.021, 4.987, 5.662], [7.791, 7.989, 5.888], [2.642, 0.963, 6.058], [6.151, 4.342, 5.054], [6.517, 0.387, 7.372], [6.793, 5.444, 12.777], [9.505, 9.85, 10.358], [4.21, 0.387, 9.312], [4.807, 3.494, 9.687], [9.66, 3.036, 7.583], [7.064, 5.532, 9.811], [9.029, 7.041, 8.334], [10.364, 6.546, 5.803], [6.956, 3.012, 5.597], [6.589, 1.735, 8.257], [8.534, 3.008, 5.2], [9.867, 3.431, 6.008], [0.975, 8.012, 11.182], [8.2, 8.211, 13.748], [7.341, 9.453, 5.334], [5.934, 7.505, 23.966], [8.327, 9.254, 21.959], [3.127, 0.504, 23.914], [3.202, 3.756, 18.526], [5.605, 2.255, 22.155], [9.744, 0.501, 22.444], [5.934, 0.505, 23.966], [3.077, 9.256, 21.957], [5.543, 5.743, 19.56], [4.917, 2.333, 18.37], [4.645, 3.96, 20.298], [6.178, 9.034, 20.018], [6.183, 2.518, 19.996], [7.078, 9.254, 23.544], [3.533, 5.752, 18.753], [0.453, 2.446, 19.74], [4.492, 7.505, 22.44], [1.183, 3.996, 18.556], [0.476, 9.073, 19.664], [3.231, 0.322, 16.802], [10.409, 1.871, 17.884], [5.605, 5.754, 22.154], [3.076, 2.256, 21.957], [0.685, 0.501, 23.97], [3.076, 5.758, 21.957], [0.892, 5.706, 15.914], [8.375, 4.006, 23.918], [3.321, 7.738, 18.353], [1.83, 5.752, 23.544], [5.934, 4.006, 23.968], [0.355, 9.253, 22.156], [9.132, 6.423, 17.819], [7.079, 5.754, 23.545], [1.83, 2.252, 23.544], [4.636, 7.562, 20.261], [7.079, 2.254, 23.545], [0.684, 4.003, 23.972], [3.125, 4.004, 23.913], [1.083, 8.942, 15.684], [9.417, 3.799, 15.726], [8.326, 2.256, 21.96], [0.679, 3.569, 16.552], [7.098, 7.135, 19.808], [3.126, 7.505, 23.916], [9.742, 7.502, 22.445], [4.493, 4.006, 22.44], [10.164, 9.534, 17.899], [2.412, 1.913, 19.312], [5.292, 0.523, 20.32], [8.761, 5.843, 19.69], [0.354, 5.752, 22.158], [7.708, 2.022, 18.926], [0.936, 1.927, 15.417], [9.886, 7.489, 20.34], [0.354, 2.253, 22.16], [8.67, 0.565, 18.038], [4.929, 9.222, 18.418], [7.538, 9.591, 18.746], [0.686, 7.502, 23.969], [1.831, 9.251, 23.544], [9.742, 4.002, 22.445], [3.828, 7.642, 16.476], [8.375, 7.505, 23.919], [8.376, 0.503, 23.917], [10.215, 0.486, 20.222], [3.832, 0.512, 18.636], [4.494, 0.506, 22.442], [0.13, 7.419, 16.643], [5.605, 9.255, 22.154], [2.878, 3.688, 16.606], [8.326, 5.757, 21.96], [1.296, 7.532, 18.314], [6.043, 10.324, 12.102], [8.089, 0.899, 16.278], [9.802, 5.457, 13.787], [2.387, 9.6, 19.224], [3.321, 9.341, 14.478], [10.191, 3.456, 12.362], [7.235, 9.48, 13.802], [9.796, 4.04, 20.323], [9.174, 1.67, 14.03], [3.515, 5.582, 15.044], [9.028, 7.864, 15.122], [7.027, 4.272, 13.808], [6.839, 7.899, 16.783], [7.078, 3.576, 16.576], [1.15, 0.286, 16.685], [7.126, 4.428, 19.763], [5.906, 5.687, 17.633]]}, "structure_after_r2SCAN": {"cell_angstrom": [10.5, 10.5, 29.0], "elements": "Si Si O O Si O Si O O O O O Si O O O Si O O O O Si O O Si O O O O O Si O O O O O O Si O O Si O O O Si O O O O O O Si O Si O O O Si O Si Si O Si Si Si Si Si O Si O Si O O O O Hf O Hf O O Hf O O Hf Hf Hf O Hf Hf O Hf O O O O O O O O Hf Hf O O O Hf Hf O Hf O O O O O Hf O O Hf Hf O O O Hf O O O O O Hf O O O Hf Hf O O O O Hf Hf Hf O O O O Yb O Ba O Ba O O O Ba Ba O O Ba Ba Yb O O", "tags": "11101100101010010100111100111001100011101110011100100000011110100000011022212222111112112111122221212221221222112112221111211121112221221121212111111111111111111", "positions_angstrom": [[9.876, 8.563, 10.893], [2.134, 7.156, 11.647], [9.334, 7.457, 9.842], [8.092, 8.083, 7.495], [0.206, 2.824, 8.844], [5.384, 8.576, 11.927], [3.524, 4.917, 7.52], [3.116, 3.634, 6.576], [5.478, 10.445, 10.016], [4.098, 6.416, 5.029], [2.095, 2.926, 11.786], [0.769, 2.7, 5.6], [3.386, 1.993, 11.562], [2.774, 8.664, 5.999], [2.64, 6.227, 7.162], [7.714, 1.524, 9.323], [5.498, 5.743, 5.661], [2.391, 7.506, 13.18], [1.29, 6.825, 5.073], [4.812, 10.078, 5.593], [3.038, 1.061, 10.228], [5.021, 7.227, 11.181], [9.135, 8.472, 12.337], [3.458, 7.248, 10.697], [6.309, 0.128, 5.787], [5.06, 5.32, 7.167], [5.263, 5.981, 12.256], [7.415, 6.926, 13.475], [3.593, 4.404, 9.056], [6.863, 2.955, 7.23], [2.055, 2.389, 6.556], [4.976, 2.061, 8.736], [4.104, 1.039, 12.634], [10.346, 6.828, 7.414], [1.585, 2.335, 8.114], [8.13, 5.674, 8.508], [1.608, 5.603, 11.576], [8.818, 0.941, 10.375], [4.576, 3.038, 11.124], [6.619, 6.899, 5.605], [0.996, 4.095, 11.344], [10.114, 1.828, 9.96], [7.662, 5.443, 11.297], [3.594, 10.123, 8.028], [2.75, 7.057, 5.768], [6.256, 4.184, 9.506], [5.971, 6.808, 9.875], [8.036, 0.979, 11.768], [6.418, 1.572, 5.028], [9.166, 7.465, 5.173], [0.658, 4.099, 9.726], [3.431, 10.082, 6.421], [10.021, 4.987, 5.662], [7.791, 7.989, 5.888], [2.642, 0.963, 6.058], [6.151, 4.342, 5.054], [6.517, 0.387, 7.372], [6.8, 5.582, 12.728], [9.476, 9.955, 10.187], [4.193, 0.451, 9.288], [4.818, 3.542, 9.647], [9.66, 3.036, 7.583], [7.058, 5.581, 9.783], [9.029, 7.041, 8.334], [10.364, 6.546, 5.803], [6.956, 3.012, 5.597], [6.589, 1.735, 8.257], [8.534, 3.008, 5.2], [9.867, 3.431, 6.008], [0.946, 8.188, 11.094], [8.12, 8.407, 13.658], [7.341, 9.453, 5.334], [5.678, 8.417, 23.729], [8.07, 10.166, 21.722], [2.87, 1.416, 23.677], [3.025, 4.6, 18.39], [5.349, 3.167, 21.918], [9.487, 1.413, 22.207], [5.677, 1.417, 23.729], [2.82, 10.168, 21.72], [5.36, 6.638, 19.263], [4.747, 3.219, 18.155], [4.452, 4.865, 20.074], [5.955, 9.924, 19.838], [5.975, 3.394, 19.786], [6.821, 10.166, 23.307], [3.393, 6.608, 18.431], [0.317, 3.325, 19.599], [4.236, 8.417, 22.202], [1.04, 4.852, 18.432], [0.294, 9.927, 19.511], [3.071, 1.141, 16.541], [10.246, 2.731, 17.755], [5.349, 6.666, 21.917], [2.82, 3.168, 21.72], [0.428, 1.413, 23.733], [2.82, 6.67, 21.72], [0.886, 6.438, 15.866], [8.118, 4.918, 23.681], [3.127, 8.636, 18.202], [1.573, 6.664, 23.307], [5.677, 4.918, 23.731], [0.098, 10.165, 21.919], [8.975, 7.181, 17.678], [6.822, 6.666, 23.308], [1.573, 3.164, 23.307], [4.393, 8.437, 20.033], [6.822, 3.166, 23.308], [0.428, 4.915, 23.735], [2.868, 4.916, 23.676], [0.834, 9.642, 15.611], [9.386, 4.617, 15.517], [8.07, 3.168, 21.723], [0.574, 4.254, 16.424], [6.864, 8.032, 19.547], [2.87, 8.417, 23.678], [9.485, 8.414, 22.208], [4.236, 4.918, 22.203], [9.935, 10.349, 17.802], [2.25, 2.747, 19.103], [5.059, 1.427, 20.109], [8.538, 6.704, 19.536], [0.098, 6.664, 21.921], [7.501, 2.917, 18.718], [0.751, 2.611, 15.31], [9.623, 8.391, 20.134], [0.097, 3.165, 21.922], [8.528, 1.428, 17.958], [4.751, 10.112, 18.219], [7.355, 10.526, 18.678], [0.429, 8.414, 23.732], [1.574, 10.163, 23.306], [9.485, 4.914, 22.208], [3.631, 8.509, 16.349], [8.119, 8.417, 23.682], [8.119, 1.415, 23.68], [10.003, 1.385, 20.028], [3.677, 1.398, 18.349], [4.237, 1.418, 22.204], [0.014, 8.043, 16.562], [5.348, 10.167, 21.917], [2.715, 4.386, 16.481], [8.07, 6.669, 21.722], [1.118, 8.347, 18.274], [6.043, 10.518, 12.095], [7.982, 1.56, 16.163], [10.171, 6.075, 13.593], [2.143, 10.54, 18.866], [2.96, 9.843, 14.341], [10.241, 3.918, 12.274], [7.083, 9.614, 13.793], [9.584, 4.923, 20.103], [8.949, 2.399, 13.925], [3.661, 6.281, 15.193], [9.007, 8.23, 15.003], [6.894, 4.359, 13.715], [6.825, 8.901, 16.644], [7.102, 4.484, 16.489], [0.984, 0.994, 16.608], [6.91, 5.321, 19.509], [5.774, 6.596, 17.338]]}, "run_times": ["melt and quench of 2 cells with the learned potential PET-MAD, 64 runs (161 atoms): 2,278 to 5,481 s each on 4 vCPUs (AMD EPYC, Intel Xeon).", "r²SCAN relaxation in VASP, 127 runs (161 atoms): 1,347 to 9,140 s each on 16 vCPUs (AMD EPYC, Intel Xeon).", "HSE06 single point in VASP, 4 runs (161 atoms): 1,898 to 2,344 s each on 16 vCPUs (AMD EPYC)."]}